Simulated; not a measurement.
{"formula": "ScCo3GeC", "space_group": "P6/mmm", "property": "band gap", "method": {"name": "HSE06, without phonons or spin–orbit coupling", "program": "dft", "known_error": "In our tests HSE06 closed several narrow gaps, of up to 0.3 eV, and an optical one of 0.75 eV. A zero can also be false where the real crystal has a lower symmetry."}, "notes": ["The remaining notes are on the crystal's structure and ground state.", "r²SCAN puts the magnetic metals Cr, Fe and Co too low in energy beside many of their compounds, so one that has been made can seem unstable, most of all where that element is among its competing phases."], "values": {"band_gap_eV": 0.0}, "structure": {"cell": {"a": 4.995, "c": 6.374}, "sites": [["Sc", "1a", 0, 0, 0], ["Sc", "1b", 0, 0, 0.5], ["Co", "6i", 0.5, 0, 0.3001], ["Ge", "2c", "1/3", "2/3", 0], ["C", "2d", "1/3", "2/3", 0.5]], "relaxed_in": "r²SCAN", "starting_structure": "a calculated one, made by putting other elements into a structure from the Materials Project or the Crystallography Open Database and relaxing it with the learned potential PET-OMat"}, "ground_state": {"method": "r²SCAN", "program": "dft", "energy_above_hull_meV_per_atom": 51, "band_gap_eV": 0.0, "magnetic_order": "none"}, "run_times": {"this_property": ["HSE06 single point with band energies (12 atoms, 180 k-points, bands at 7 k-points): 39 s on 16 vCPUs (AMD EPYC)."]}}